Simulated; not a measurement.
{"formula": "KCuVCl6", "space_group": "C2", "property": "magnetocrystalline anisotropy and orbital moments", "method": {"name": "r²SCAN with spin–orbit coupling, in the projected form, by second variation, without the spins' canting", "program": "dft", "known_error": "Our tests hardly cover such a crystal, and so don't give its error. r²SCAN has no unique form for spins that can tilt. On 60 random magnets with small cells, in the DFT code but with older PAW data and coarser k-meshes, the spin–orbit part in its multicollinear form, which we trust less, differed from the projected form's by a median of 21%, and had the other sign for 6."}, "notes": ["These values belong to the calculated collinear order, which may well not be the real one, and another order would have others.", "An element's sites are numbered as they come in the structure.", "The remaining notes are on the crystal's structure and ground state.", "r²SCAN binds monovalent Cu in halides too weakly against divalent Cu and the metal, by 0.3 to 0.5 eV for each Cu atom in our tests against measurement. So it makes the real CuCl, CuBr and CuI unstable, and halides with less Cu too stable.", "r²SCAN+U+rVV10 can choose the wrong magnetic order, or give one to a crystal that really has none.", "With a U, an order of the d orbitals can distort a crystal far more than it really does."], "caution": "Some of these results are doubtful; see the notes after them.", "structure": {"cell": {"a": 6.559, "b": 10.421, "c": 6.725, "beta": 94.49}, "sites": [["K", "2a", 0, 0, 0], ["Cu", "2b", 0, 0.6911, 0.5], ["V", "2b", 0, 0.3464, 0.5], ["Cl", "4c", 0.1227, 0.5282, 0.7059], ["Cl", "4c", 0.1657, 0.2123, 0.7306], ["Cl", "4c", 0.1914, 0.842, 0.6793]], "relaxed_in": "r²SCAN+U+rVV10 (U = 1 eV on V)", "starting_structure": "a calculated one from the Alexandria database"}, "values": {"anisotropy_constant_MJ_per_m3": 0.016, "anisotropy_energy_meV_per_magnetic_atom": 0.012, "easy_axis": "[0.64 0 1]", "hard_axis": "[1 0 −0.55]", "direction_is_clear_of_the_known_error": false, "spin_magnetisation_T": 0.05, "orbital_moments_μB": {"spins along [0.64 0 1]": {"Cu": 0.025, "V": -0.036}, "spins along b": {"Cu": 0.024, "V": -0.032}}}, "ground_state": {"method": "r²SCAN+U+rVV10", "program": "dft", "energy_above_hull_meV_per_atom": 22, "magnetic_order": "ferrimagnetic", "kind_of_order_is_decided_in_this_method": false}, "notes_on_the_results": {"notes": ["In the calculated order, spins are opposed in all of the Cu–V pairs at 3.59 Å and in all at 3.66 Å. The real crystal's pattern can be another.", "These values may be far off, even in sign, since it is an insulator whose Cu has 5 of one spin's d orbitals, and 4 of the other's, over 80% full.", "Spin–orbit coupling is added to the collinear state by second variation. In r²SCAN the spin moments within atomic spheres are Cu −0.57, V 1.67, Cl1 −0.08, Cl3 −0.07 μB. This calculation leaves out the U, so its moments and gap differ from the ground state's. The magnetic atoms are taken to be those of Cu and V. Without spin–orbit coupling, and on a rough k-mesh, the gap is about 0.6 eV.", "The easiest direction comes out as [0.64 0 1]. Spins along b cost 0.0117 meV per magnetic atom more, and along [1 0 −0.55], the hardest, 0.1341. The barrier between the first two is K = 0.0164 MJ/m³. K is less than semilocal functionals usually miss by in an insulator, so which direction is easier isn't settled.", "In meV per magnetic atom, the energy along b less that along [0.64 0 1] is made of +0.0106 from spin–orbit coupling in second variation and +0.0012 from the dipolar fields between the atoms (without a sample's shape). Half the change in each element's spin–orbit energy is K +0.0000, Cu −0.0008, V +0.0071, Cl +0.0043. That splits what two elements cause together equally between them, and would add up to the first part if second order were exact.", "Orbital moments are means over a site's atoms, projected on orthogonalised (Löwdin) atomic orbitals, in second variation, and positive where parallel to the atom's spin.", "The anisotropy field 2|K|/M would be 0.81 T and the hardness 2.82, but no field, magnetic hardness or energy product is given as a value, since K's sign isn't settled.", "The dipolar part is summed over the spin density of the run without spin–orbit coupling. It leaves out each atom's field on itself, taking an atom to be all the points that lie nearest to it. With touching spheres as the atoms, it would be +0.0010 meV per magnetic atom, in place of +0.0012.", "In its projected form, r²SCAN sees the spin density only along the direction that is being tested, so a tilt of the spins away from that direction has no exchange field. Symmetry lets the spins cant when they lie along some of these directions. The projected form leaves out the energy of that canting, which can exceed the whole anisotropy, and reverse its sign. Second variation in the multicollinear form, which includes canting but can also give an ion a false anisotropy, above all one of spin ½, would make the whole energy along b less that along [0.64 0 1] −0.0122 meV per magnetic atom, in place of +0.0117, and b the easiest direction.", "The finest k-mesh has 512 points, with a smearing of 0.05 eV. The directions are compared by their free energies at that smearing. The PAW data and the cutoff, of 495 eV, are the defaults of the DFT code.", "The anisotropy is for 0 K, and includes the dipolar energy. We haven't tested the orbital moments against measurements. The anisotropy belongs to the distorted crystal, and can be quite different in space group P312, with which the relaxation began.", "The remaining notes are on the crystal's structure and ground state.", "The crystal's relaxation began in space group P312 with 9 atoms in the primitive cell, and didn't keep that symmetry.", "The magnetic order is undecided, since the lowest states are too close to rank with confidence.", "The gap depends on the order: in r²SCAN+U+rVV10 and on the same k-points, another state, with opposed spins and no net moment, has a gap that is 0.10 eV wider.", "The crystal has moments on Cu, which has no U, and in our tests on such compounds the gap in r²SCAN+U+rVV10 was typically a third of HSE06's."]}, "run_times": {"this_property": ["r²SCAN single point (9 atoms, 64 k-points, spin-polarised): 36 s on 4 vCPUs (Intel Xeon).", "NumPy and SciPy, dipolar sum over the spin density: 8 s on 4 vCPUs (Intel Xeon).", "r²SCAN single point with force-theorem magnetic anisotropy, continued from the converged state, 3 runs (9 atoms, 64 k-points, spin-polarised): from 61 s to 4.0 min (512-point k-mesh for the non-self-consistent bands) on 4 vCPUs (Intel Xeon), summing to 8.1 min.", "Together these used 35 vCPU-minutes."]}}